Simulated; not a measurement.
{"formula": "Cs2SnGeBr6", "space_group": "Fm-3m", "property": "Mössbauer parameters", "of": {"nucleus": "119Sn"}, "method": {"name": "r²SCAN+rVV10", "program": "dft", "known_error": "In our tests its isomer shifts missed 27 measured ones by 0.12 mm/s on average, and its splittings were typically a quarter off, and too large for tin(II)."}, "notes": ["The parameters are for atoms at rest. Velocities are for the γ ray of 23.87 keV.", "The isomer shift is against CaSnO₃ or SnO₂, from the density at the nucleus by a straight line that is fitted to the measured shifts of 27 sites. How well it ranks similar crystals hasn't been tested.", "The values leave out spin–orbit coupling.", "The remaining notes are on the crystal's structure and ground state.", "With spin–orbit coupling a gap in r²SCAN+rVV10 is usually too narrow, so it needn't be nearer the real one than the gap without."], "caution": "The crystal's structure or ground state is in some doubt; see the notes after the results.", "values": {"sites": {"Sn": {"isomer_shift_mm_per_s": 3.95, "quadrupole_splitting_mm_per_s": 0}}}, "structure": {"cell": {"a": 11.257}, "sites": [["Cs", "8c", 0.25, 0.25, 0.25], ["Sn", "4a", 0, 0, 0], ["Ge", "4b", 0.5, 0.5, 0.5], ["Br", "24e", 0.256, 0, 0]], "relaxed_in": "r²SCAN+rVV10", "starting_structure": "a calculated one from the Alexandria database"}, "ground_state": {"method": "r²SCAN+rVV10", "program": "dft", "energy_above_hull_meV_per_atom": 20, "magnetic_order": "none"}, "notes_on_the_results": {"notes": ["By Löwdin's projections, Sn's valence shell holds 1.88 s and 1.56 p electrons. These counts move charge from anions to cations, so they compare only between sites with like neighbours, and to about 0.03 electron. In a few test crystals an s electron was worth about +3.6 mm/s of shift, and a p electron −0.4.", "The remaining notes are on the crystal's structure and ground state.", "In r²SCAN+rVV10, a gap as narrow as this crystal's is often half the real one, or less."]}, "run_times": {"this_property": ["r²SCAN+rVV10 single point with electric field gradients (10 atoms, 5×5×5 k-mesh): 30 s on 4 vCPUs (Intel Xeon).", "r²SCAN+rVV10 single point (10 atoms, 5×5×5 k-mesh): 31 s on 4 vCPUs (Intel Xeon).", "Together these used 4.1 vCPU-minutes."]}}